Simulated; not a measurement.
{"formula": "Pd9Cu2Sn", "space_group": "P4/mmm", "property": "relaxed structure and formation energy", "method": {"name": "r²SCAN", "program": "dft", "known_error": "On alloys and other crystals with few anions or none in our tests, it missed measured formation enthalpies by 0.05 eV per atom and volumes by 1.5% on average. Its competing phases and elements may have used any of our builds. Put on one zero, their energies agreed within 0.13 meV per atom in nine of ten, but about one magnetic run in fifty ended in another state."}, "notes": ["A learned potential took the relaxation's first steps, and DFT finished it. No distortion of lower symmetry was looked for, except any that an order of spins or orbitals brings, so the crystal may be unstable against one.", "The values with spin–orbit coupling rest on a further run, with no atom moved. All the others leave it out.", "The hull is built from a list of measured and predicted phases of these elements, in the same method. Most of those were relaxed by a learned potential and then loosely by DFT, which in a few left the potential's cell as it was.", "In our tests the cohesive energies of 22 transition metals missed by 0.4 eV per atom on average, and a compound carries its elements' errors in proportion.", "The states at the Fermi level are averaged over about 0.1 eV.", "A label such as Pd1 counts that element's sites, in the structure's order.", "The formation energy is relative to fcc Pd (ferromagnetic in r²SCAN, unlike the real metal; the moments lower that metal by about 10 meV per Pd atom), fcc Cu and grey Sn.", "Our list of phases has no other structure of this formula, so none was compared.", "r²SCAN puts grey tin, the reference for Sn, about 0.1 eV per atom too far below white tin, the metal (against the real difference in Mehl et al., arXiv:2010.07168). So a metal's formation energy can be about 0.1 eV too high for each Sn atom, as our fit to measured intermetallics also finds, with a wide scatter. That changes its energy above the hull only where elemental Sn is a competing phase."], "structure": {"cell": {"a": 3.949, "c": 11.365}, "sites": [["Pd", "1a", 0, 0, 0], ["Pd", "2e", 0, 0.5, 0.5], ["Pd", "2g", 0, 0, 0.3385], ["Pd", "4i", 0, 0.5, 0.1755], ["Cu", "2h", 0.5, 0.5, 0.339], ["Sn", "1c", 0.5, 0.5, 0]], "relaxed_in": "r²SCAN", "before_relaxation": {"source": "a calculated one from the Alexandria database", "space_group": "P4/mmm", "cell": {"a": 3.963, "c": 11.699}, "sites": [["Pd", "1a", 0, 0, 0], ["Pd", "2e", 0, 0.5, 0.5], ["Pd", "2g", 0, 0, 0.3382], ["Pd", "4i", 0, 0.5, 0.1752], ["Cu", "2h", 0.5, 0.5, 0.3388], ["Sn", "1c", 0.5, 0.5, 0]]}}, "values": {"formation_energy_eV_per_atom": -0.192, "energy_above_hull_meV_per_atom": 31, "cohesive_energy_eV_per_atom": 4.19, "band_gap_eV": 0.0, "states_at_fermi_level_per_eV_per_atom": 0.86, "unenhanced_sommerfeld_coefficient_mJ_per_K2_per_mol_of_atoms": 2.02, "density_g_per_cm3": 11.28, "volume_Å3_per_atom": 14.77, "magnetic_order": "none", "formation_energy_with_spin_orbit_eV_per_atom": -0.19, "band_gap_with_spin_orbit_eV": 0.0, "states_at_fermi_level_with_spin_orbit_per_eV_per_atom": 0.84, "dimensions_of_bonding": 3, "is_polar": false, "nearest_neighbours_Å": {"Pd–Cu": 2.69, "Pd–Pd": 2.7, "Pd–Sn": 2.79}, "neighbours": {"Pd1": "4 Sn at 2.79 Å and 8 Pd at 2.81 Å [cuboctahedron]", "Pd2": "4 Cu at 2.69 Å and 8 Pd (4 at 2.70 and 4 at 2.79 Å) [cuboctahedron]", "Pd3": "8 Pd (4 at 2.70 and 4 at 2.71 Å) and 4 Cu at 2.79 Å [cuboctahedron]", "Pd4": "8 Pd (2 at 2.71, 4 at 2.79 and 2 at 2.81 Å), 2 Cu at 2.71 Å and 2 Sn at 2.81 Å [cuboctahedron]", "Cu": "12 Pd (4 at 2.69, 4 at 2.71 and 4 at 2.79 Å) [cuboctahedron]", "Sn": "12 Pd (4 at 2.79 and 8 at 2.81 Å) [cuboctahedron]"}, "shortest_distances_of_other_pairs_Å": {"Cu–Cu": 3.66, "Cu–Sn": 3.85, "Sn–Sn": 3.95}, "lowest_mixture_of_other_formulas": [{"formula": "Pd13Sn2", "space_group": "P-1", "share_of_atoms": 0.625, "formation_energy_eV_per_atom": -0.291, "structure_is_from": "OQMD"}, {"formula": "PdCu", "space_group": "Pm-3m", "share_of_atoms": 0.333, "formation_energy_eV_per_atom": -0.124, "structure_is_from": "the Materials Project"}, {"formula": "Pd", "share_of_atoms": 0.042}], "energy_above_that_mixture_meV_per_atom": 31}, "notes_on_the_results": {"notes": ["The relaxed crystal is itself among the listed phases, one from Alexandria.", "No lower state came from starting with parallel or opposed spins. The first, coarse run had moments, which died in the relaxation."]}, "run_times": {"relaxation_and_ground_state": ["The learned potential PET-MAD, first guess at the structure, which DFT may not use (12 atoms): 8 s on 4 vCPUs (AMD EPYC).", "r²SCAN single point, 15 runs (12 atoms): from 13 s (243 k-points, light settings) to 29 s (243 k-points, spin-polarised, light settings) on 4 vCPUs (Intel Xeon), summing to 5.7 min.", "r²SCAN single point, 6 runs (spin-polarised, light settings): from 7 s to 23 s (both of those: 12 atoms, 243 k-points) on 16 vCPUs, summing to 95 s.", "r²SCAN relaxation, 2 runs (12 atoms, 200 k-points, spin-polarised, 5 steps): 9 to 24 s each on 16 vCPUs.", "r²SCAN single point with band energies (12 atoms, 256 k-points, bands at 126 k-points): 20 s on 16 vCPUs (Intel Xeon).", "r²SCAN single point with density of states (12 atoms, 128 k-points, 1,024-point k-mesh for the density of states): 33 s on 4 vCPUs (Intel Xeon).", "r²SCAN+SOC single point with density of states (12 atoms, 128 k-points, 1,024-point k-mesh for the density of states): 47 s on 16 vCPUs (Intel Xeon).", "Together these used 78 vCPU-minutes."]}}